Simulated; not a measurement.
{"formula": "ScPt2Zn", "space_group": "P4/mmm", "property": "relaxed structure and formation energy", "method": {"name": "r²SCAN", "program": "our DFT code", "known_error": "On alloys and other crystals with few anions or none in our tests, it missed measured formation enthalpies by 0.05 eV per atom and volumes by 1.5% on average. Its competing phases and elements may have used any of our builds. Put on one zero, their energies agreed within 0.13 meV per atom in nine of ten, but about one magnetic run in fifty ended in another state."}, "notes": ["A learned potential took the relaxation's first steps, and DFT finished it. No distortion of lower symmetry was looked for, except any that an order of spins or orbitals brings, so the crystal may be unstable against one.", "The values with spin–orbit coupling rest on a further run, with no atom moved. All the others leave it out. In our tests on six compounds, our DFT code and VASP differed by 0.01 eV per atom on average in the coupling's effect on the formation energy.", "The hull is built from a list of measured and predicted phases of these elements, in the same method. Most of those were relaxed by a learned potential and then loosely by DFT, which in a few left the potential's cell as it was.", "In our tests the cohesive energies of 22 transition metals missed by 0.4 eV per atom on average, and a compound carries its elements' errors in proportion.", "The states at the Fermi level are averaged over about 0.1 eV.", "The formation energy is relative to hcp Sc (ferromagnetic in r²SCAN, unlike the real metal; the moments lower that metal by about 40 meV per Sc atom), fcc Pt and hcp Zn."], "values": {"formation_energy_eV_per_atom": -1.035, "energy_above_hull_meV_per_atom": 14, "cohesive_energy_eV_per_atom": 5.25, "band_gap_eV": 0.0, "states_at_fermi_level_per_eV_per_atom": 0.25, "unenhanced_sommerfeld_coefficient_mJ_per_K2_per_mol_of_atoms": 0.6, "density_g_per_cm3": 13.08, "volume_Å3_per_atom": 15.88, "magnetic_order": "none", "formation_energy_with_spin_orbit_eV_per_atom": -1.003, "band_gap_with_spin_orbit_eV": 0.0, "states_at_fermi_level_with_spin_orbit_per_eV_per_atom": 0.23, "dimensions_of_bonding": 3, "is_polar": false, "nearest_neighbours_Å": {"Pt–Zn": 2.72, "Sc–Pt": 2.79}, "neighbours": {"Sc": "8 Pt at 2.79 Å, 2 Zn at 2.88 Å and 4 Sc at 3.32 Å", "Pt": "4 Zn at 2.72 Å, 2 Pt at 2.75 and 3.01 Å and 4 Sc at 2.79 Å", "Zn": "8 Pt at 2.72 Å and 2 Sc at 2.88 Å"}, "shortest_distances_of_other_pairs_Å": {"Zn–Zn": 3.32}, "lowest_mixture_of_other_formulas": [{"formula": "Sc2Pt5Zn", "space_group": "Pbam", "share_of_atoms": 0.444, "formation_energy_eV_per_atom": -1.132, "structure_is_by_analogy": true}, {"formula": "ScPtZn", "space_group": "Cmcm", "share_of_atoms": 0.333, "formation_energy_eV_per_atom": -1.015, "structure_is_from": "the Materials Project"}, {"formula": "ScPt4Zn3", "space_group": "I4/mmm", "share_of_atoms": 0.222, "formation_energy_eV_per_atom": -0.854, "structure_is_by_analogy": true}], "energy_above_that_mixture_meV_per_atom": -3}, "structure": {"cell": {"a": 3.321, "c": 5.761}, "sites": [["Sc", "1a", 0, 0, 0], ["Pt", "2h", 0.5, 0.5, 0.2616], ["Zn", "1b", 0, 0, 0.5]], "relaxed_in": "r²SCAN", "before_relaxation": {"source": "a calculated one from the Alexandria database", "space_group": "P4/mmm", "cell": {"a": 3.353, "c": 5.786}, "sites": [["Sc", "1a", 0, 0, 0], ["Pt", "2h", 0.5, 0.5, 0.2602], ["Zn", "1b", 0, 0, 0.5]]}}, "notes_on_the_results": {"notes": ["The crystal lies 14 meV per atom above another structure of this formula, one from OQMD in space group I4/mmm. That structure has a formation energy of −1.048 eV per atom and 15.6 Å³ per atom, and is listed with 4 atoms in its primitive cell. On its own mesh of k-points, that structure's gap is zero in r²SCAN.", "No lower state came from starting with parallel spins."]}, "run_times": {"relaxation_and_ground_state": ["The learned potential PET-MAD, first guess at the structure, which DFT may not use (4 atoms): 15 s on 4 vCPUs (Intel Xeon).", "Our DFT code, r²SCAN single point, 4 runs (4 atoms): from 7 s (150 k-points, spin-polarised) to 10 s (486 k-points, spin-polarised, light settings) on 4 vCPUs (Intel Xeon), summing to 31 s.", "Our DFT code, r²SCAN relaxation (4 atoms, 576 k-points, 4 steps): 10 s on 4 vCPUs (Intel Xeon).", "Our DFT code, r²SCAN relaxation (4 atoms, 3,136 k-points, 5 steps): 7 s on 16 vCPUs (AMD EPYC).", "Our DFT code, r²SCAN single point with band energies (4 atoms, 720 k-points, bands at 306 k-points): 13 s on 4 vCPUs (Intel Xeon).", "Our DFT code, r²SCAN single point with density of states (4 atoms, 2,250 k-points): 18 s on 4 vCPUs (Intel Xeon).", "Our DFT code, r²SCAN+SOC single point with density of states (4 atoms, 2,250 k-points): 21 s on 16 vCPUs (Intel Xeon).", "Together these used 13 vCPU-minutes."]}}